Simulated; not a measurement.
{"formula": "Pd3Au3In", "space_group": "R-3m", "property": "band gap", "method": {"name": "HSE06, without phonons or spin–orbit coupling", "program": "dft", "known_error": "In our tests HSE06 closed several narrow gaps, of up to 0.3 eV, and an optical one of 0.75 eV. A zero can also be false where the real crystal has a lower symmetry."}, "values": {"band_gap_eV": 0.0, "band_gap_with_spin_orbit_eV": null}, "structure": {"cell": {"a": 8.956, "c": 5.497}, "sites": [["Pd", "9d", 0.5, 0, 0.5], ["Au", "9e", 0.5, 0, 0], ["In", "3a", 0, 0, 0]], "relaxed_in": "r²SCAN", "starting_structure": "a calculated one from the Alexandria database"}, "ground_state": {"method": "r²SCAN", "program": "dft", "energy_above_hull_meV_per_atom": 95, "band_gap_eV": 0.0, "band_gap_with_spin_orbit_eV": 0.0, "magnetic_order": "none"}, "notes_on_the_results": {"notes": ["HSE06 with spin–orbit coupling wasn't run, since so plain a metal would have no gap with it either."]}, "run_times": {"this_property": ["HSE06 single point with band energies (7 atoms, 5×5×5 k-mesh, bands at 8 k-points): 27 s on 16 vCPUs (AMD EPYC)."]}}